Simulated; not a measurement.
{"formula": "EuIF", "space_group": "P4/nmm", "property": "one free layer's structure and bands, and the energy to peel it off the crystal", "method": {"name": "r²SCAN+rVV10, with HSE06 for the gap that is marked so", "program": "our DFT code", "known_error": "Layers with moments or a Hubbard U are all but untested against measurement, and in our tests of r²SCAN+rVV10 on others its exfoliation energies lay within the wide scatter of measurements for three crystals and 35% under the one measurement for a fourth, the gaps of 11 monolayers were on average a fifth narrower than tunnelling spectra give on a substrate (which itself narrows them), and the ionisation energies of three dichalcogenides were within 0.15 eV of the usual values on a substrate, so that with the narrow gaps their affinities came out 0.4 to 0.6 eV too large, while wide-gap BN's ionisation energy was 1.5 eV too small. Those tests were all without HSE06."}, "notes": ["The layer's other figures leave out spin–orbit coupling.", "The free layer keeps the order of spins that it has within the crystal, and no other was tried.", "The shortest contact between the crystal's layers is I–I.", "The layer was relaxed with about 14 Å of vacuum between its images, keeping its symmetry, and wasn't tested for distortions or unstable vibrations. Its cell is converged to about 0.3% by its stress, with any steps made between relaxations in fixed cells.", "The space group and the ground state are the bulk crystal's, as are the sizes of the errors in the later notes, though their warnings about the method hold for the layer too.", "The remaining notes are on the crystal's structure and ground state.", "r²SCAN can make the volume of a compound of divalent Eu 5% too small.", "r²SCAN puts europium's filled 4f states too high, so the real gap may be much wider than r²SCAN's.", "With spin–orbit coupling a gap in r²SCAN+rVV10 is usually too narrow, so it needn't be nearer the real one than the gap without.", "r²SCAN+rVV10 can choose the wrong magnetic order, or give one to a crystal that really has none."], "caution": "Some of these results are doubtful; see the notes after them.", "structure": {"free_layer": {"layer_group_in_its_standard_setting": "p4/nmm", "cell": {"a": 4.16, "b": 4.16, "gamma": 90.0}, "columns": ["element", "x", "y", "height_Å", "moment_within_its_sphere_μB"], "atoms": [["Eu", 0.5, 0.5, -1.375, 6.76], ["Eu", 0.0, 0.0, 1.375, 6.76], ["I", 0.0, 0.0, -2.986, -0.03], ["I", 0.5, 0.5, 2.986, -0.03], ["F", 0.0, 0.5, 0.0, -0.01], ["F", 0.5, 0.0, 0.0, -0.01]], "relaxed_in": "r²SCAN+rVV10"}, "bulk_crystal": {"origin_choice": 2, "cell": {"a": 4.197, "c": 8.772}, "sites": [["Eu", "2c", 0.25, 0.25, 0.1547], ["I", "2c", 0.25, 0.25, 0.6678], ["F", "2a", 0.75, 0.25, 0]], "relaxed_in": "r²SCAN+rVV10", "starting_structure": "a calculated one from the Alexandria database"}}, "values": {"exfoliation_energy_meV_per_Å2": 16.2, "exfoliation_energy_meV_per_atom": 48, "layer_band_gap_eV": 1.4, "layer_gap_is_direct": null, "layer_least_direct_gap_within_one_spin_eV": 1.45, "layer_least_direct_gap_at": "Γ", "layer_band_gap_hse06_eV": 3.44, "layer_band_gap_with_spin_orbit_eV": 1.14, "layer_ionisation_energy_eV": 3.81, "layer_electron_affinity_eV": 2.41, "layer_magnetic_order": "ferromagnetic", "layer_net_moment_μB_per_formula_unit": 7.0, "layer_thickness_between_outermost_nuclei_Å": 5.97, "layer_strain_when_freed_percent": -0.9, "layer_spacing_in_the_crystal_Å": 8.77, "shortest_contact_between_layers_Å": 4.18}, "ground_state": {"method": "r²SCAN+rVV10", "program": "our DFT code", "energy_above_hull_meV_per_atom": 0, "magnetic_order": "ferromagnetic", "kind_of_order_is_decided_in_this_method": false}, "notes_on_the_results": {"notes": ["The layer's gap comes out indirect, with its valence top at M and its conduction bottom at Γ, but by under 0.1 eV, too little for the method to settle.", "In HSE06, by our DFT code, at the same positions and without spin–orbit coupling, the layer's gap is 3.44 eV. With divalent europium this gap depends on the code: VASP's is usually about 0.3 eV narrower than our DFT code's. The crystal's gap in HSE06 is 3.36 eV.", "In our DFT code's r²SCAN+rVV10, the layer's gap is 1.14 eV with spin–orbit coupling and 1.40 eV without. The run with the coupling was started with the spins along the layer's normal.", "The remaining notes are on the crystal's structure and ground state.", "The magnetic order is undecided, since the lowest states are too close to rank with confidence.", "The gap depends on the order: in r²SCAN+rVV10 and on the same k-points, another state, with opposed spins and no net moment, has a gap that is 0.16 eV wider."]}, "run_times": {"this_property": ["Our DFT code, r²SCAN+rVV10 single point, 4 runs (6 atoms, spin-polarised): from 20 s to 41 s (both of those: 144 k-points) on 4 vCPUs (Intel Xeon), summing to 1.7 min.", "Our DFT code, r²SCAN+rVV10 relaxation in a fixed cell, 3 runs (6 atoms, 36 k-points, spin-polarised, cell with vacuum): from 30 s to 31 s (both of those: 4 steps) on 4 vCPUs (Intel Xeon), summing to 91 s.", "Our DFT code, r²SCAN+rVV10 single point with band energies, 2 runs (6 atoms, 36 k-points, bands at 43 k-points, spin-polarised, cell with vacuum): 9 s each on 16 vCPUs (AMD EPYC).", "Our DFT code, r²SCAN+rVV10 single point with band energies, 3 runs (6 atoms, spin-polarised, cell with vacuum): from 26 s (25 k-points, bands at 16 k-points) to 34 s (36 k-points, bands at 13 k-points) on 4 vCPUs (Intel Xeon), summing to 87 s.", "Our DFT code, HSE06 single point with band energies, 2 runs (6 atoms, spin-polarised): 18 s (75 k-points, bands at 2 k-points) and 28 s (36 k-points, bands at 3 k-points) on 16 vCPUs (AMD EPYC).", "Our DFT code, r²SCAN+rVV10+SOC single point with band energies, 2 runs (6 atoms, 25 k-points, cell with vacuum): 9 s (with a search for the band edges over many further k-points) and 12 s (bands at 16 k-points) on 16 vCPUs (AMD EPYC).", "Together these used 41 vCPU-minutes."]}}